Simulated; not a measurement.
{"formula": "C5HBrClN3S", "space_group": "P2_1/c", "property": "spin–orbit splittings at the band edges", "method": {"name": "r²SCAN with spin–orbit coupling", "program": "dft", "known_error": "In our tests on 11 semiconductors with no atom heavier than tellurium, r²SCAN's split-off energies were typically 5% under the measured ones (in Carrier and Wei, arXiv:cond-mat/0403409), while its gaps are usually too narrow, and its spin splittings have had only one test against measurement (Sakano et al., arXiv:1205.3005)."}, "notes": ["The bands, and so the gap, were made self-consistent with spin–orbit coupling, with no atom moved.", "The crystal has an inversion, which with time reversal keeps every level twofold, so no band's spins are split.", "The remaining notes are on the crystal's structure and ground state.", "In a crystal of molecules, the gap in r²SCAN+rVV10 was typically 35 to 45% narrower than by G₀W₀ in our tests."], "values": {"r²SCAN_gap_without_the_coupling_eV": 2.13, "r²SCAN_gap_with_the_coupling_eV": 2.13, "valence_top_at": "Γ", "conduction_bottom_at": "Γ", "valence_spin_splitting_meV": 0, "valence_spin_splitting_coefficient_α_eV_Å": 0, "conduction_spin_splitting_meV": 0, "conduction_spin_splitting_coefficient_α_eV_Å": 0}, "structure": {"cell": {"a": 3.902, "b": 17.115, "c": 10.733, "beta": 89.94}, "sites": [["C", "4e", 0.0053, 0.1966, 0.2007], ["C", "4e", 0.0923, 0.1263, 0.2537], ["C", "4e", 0.2764, 0.2296, 0.8502], ["C", "4e", 0.281, 0.1279, 0.3657], ["C", "4e", 0.3793, 0.2023, 0.4154], ["H", "4e", 0.1462, 0.699, 0.3837], ["N", "4e", 0.0946, 0.2328, 0.7493], ["N", "4e", 0.385, 0.0679, 0.436], ["N", "4e", 0.443, 0.6969, 0.9786], ["S", "4e", 0.4144, 0.6053, 0.9463], ["Br", "4e", 0.0398, 0.5307, 0.317], ["Cl", "4e", 0.4002, 0.1398, 0.9085]], "relaxed_in": "r²SCAN+rVV10", "starting_structure": "a measured one from the Crystallography Open Database"}, "ground_state": {"method": "r²SCAN+rVV10", "program": "dft", "energy_above_hull_meV_per_atom": 279, "magnetic_order": "none"}, "notes_on_the_results": {"notes": ["Without the coupling, neither edge is a threefold level that lies clear of the other bands, so no split-off energy is given."]}, "run_times": {"this_property": ["r²SCAN single point, 2 runs (48 atoms): 18 s (16 k-points) and 34 s (60 k-points) on 16 vCPUs (Intel Xeon).", "r²SCAN single point with band energies, 2 runs (48 atoms, 16 k-points): 8 s (bands at 5 k-points) and 12 s (bands at 39 k-points) on 16 vCPUs (AMD EPYC).", "r²SCAN+SOC single point with band energies (48 atoms, 16 k-points, with a search for the band edges over many further k-points): 93 s on 16 vCPUs (Intel Xeon).", "Together these used 44 vCPU-minutes."]}}